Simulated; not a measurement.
{"property": "core-level binding energies and their shifts (XPS)", "surface": "α-cristobalite SiO₂(101) with 4.9 single silanols per nm²", "species": "HfCl4 (hafnium tetrachloride), adsorbed whole. Its Hf is bonded to 2 O of the surface. It accepts 2 hydrogen bonds.", "structure_from": "r²SCAN+rVV10 in our DFT code relaxed it, after a search with a learned potential. It's the lowest structure found in which the adsorbate stays whole, and its reactions, which may lead lower, weren't searched for. In that functional it lies at -1.16 eV from the clean slab and the free adsorbate.", "series": ["Core levels after adsorption of compounds of Hf on α-cristobalite SiO₂(101) with 4.9 single silanols per nm², changing the ligands", "Core levels after adsorption of the compounds MCl4 on α-cristobalite SiO₂(101) with 4.9 single silanols per nm², changing the central atom M", "Core levels after adsorption of HfCl4 on hydroxylated crystalline oxides, changing the oxide", "Core levels after adsorption of HfCl4 on hydroxylated SiO₂, changing its form and face", "Core levels after adsorption of HfCl4 on the metals, nitrides and oxides that meet in selective deposition, changing the surface", "Core levels after adsorption of HfCl4 on α-cristobalite SiO₂(101), changing how the surface is ended"], "slab": "The slab was cut from the bulk crystal, with two sheets of tetrahedra. Its lowest layers are held at the bulk's places, and their cut bonds are capped with H. Its top was annealed with the learned potential PET-MAD-S 1.6, and r²SCAN+rVV10 then chose among several forms. Here its cell has 64 O, 32 Si, 16 H, Hf and 4 Cl in all, on 1.63 nm², which makes 0.61 of the added species per nm².", "definition": "A binding energy is the energy that takes one electron out of that atom's core shell, with the other electrons relaxed and the nuclei held, as in the main line of an X-ray photoelectron spectrum (XPS). It counts from the clean face's vacuum level, with the substrate's own lines held where they are on the clean face, as spectra are aligned in practice. A measured spectrum counts from the sample's Fermi level, and so lies several eV lower, so it's the distances between the lines here, the substrate's included, that compare with one. A shift is this line less the other, so that a positive one is a higher binding energy. Its initial-state part is the change in the depth of the shell's Kohn–Sham level without a hole, and its final-state part is the rest, which is negative where the hole is better screened. Satellites, multiplets and vibrations are left out.", "method": "Plane-wave PAW DFT in VASP 6.6.1, in r²SCAN, HSE06 and PBEsol, all on that one structure, with a cutoff of 450 eV, real-space projectors, Gaussian smearing of 0.05 eV, the Γ point, and the Coulomb kernel cut off across the vacuum. The PAW files are O, Si_GW, H, Hf_sv_GW and Cl_GW. Each energy is the difference of two self-consistent total energies, with and without the hole (ΔSCF). The hole is spherical and has no spin, and the rest of the core is frozen. The runs have no spin. The electron leaves the slab. Our own classical correction turns the thin slab, with a hole in every cell, into a thick solid with one hole. It treats the hole as a charge in a layered dielectric (after Komsa and Pasquarello, Phys. Rev. Lett. 110, 095505, 2013), whose permittivity is the slab's own answer to a field in r²SCAN. With a hole the bands' fillings are held, with few or no empty bands, so VASP's warnings of too few bands and of their order are expected. The energy is minimised until a step gains under 3 meV, or for at most 16 steps (twice, if those still gain over 30), in PBEsol from the ground state's orbitals, and then in each other functional from the last one's. That aims at the state which grows out of the ground state, though where the hole pulls an empty level down, electrons can drift into it. Charges are Bader's, from critic2, and count the hole's own. They're only a rough guide to a shift, since a hole makes its atom's basin swell, and the border between two atoms of one element moves easily. So a species' gain of Bader electrons overstates what the hole draws from the slab, most of all where its atom is bonded to the surface. A bond here is a distance within about 0.4 Å of the sum of two covalent radii.", "scale": "The calculation gives only differences, so each functional is made to match one measured line of each element, which no shift depends on: Hf 4f7/2 at 14.2 eV from the Fermi level in hafnium (as given by the X-Ray Data Booklet), with HSE06 made to match r²SCAN on HfCl4 gas instead; Cl 2p3/2 at 207.39 eV in HCl gas (as given by Beach, 1985); O 1s at 539.9 eV in H2O gas (as given by Ozaki et al., 2016); Si 2p3/2 at 107.1 eV in SiH4 gas (our estimate from the 107.3 eV that Ozaki et al., 2016 give for Si 2p, which we take for the doublet's centre). ", "known_errors": "Our lab check was on OH, water and small molecules on oxides, half of them on TiO₂. r²SCAN missed 14 measured shifts between two lines of one element in one sample by 0.30 eV on average, or 11% of their mean size (HSE06 by 0.31 eV and PBEsol by 0.29 eV), and by 1.1 at most, and had the right sign in 14 of the 14 of 0.2 eV or more. It missed 4 distances between lines of unlike elements by 0.34 eV on average, or 0.16% (HSE06 by 0.26 eV and PBEsol by 0.53 eV), and by 0.5 at most. That met our own marks. It had no case like this one, with such a species on this sort of substrate, so these values' errors may be larger. A transition metal's own line in a compound is less sure: r²SCAN missed 6 measured shifts of Ti, Cr, Fe and Co between gases by 0.45 eV on average, or 18% (HSE06 by 0.30 eV). The scale of Hf is set in a metallic crystal, and carries over to other materials less well. On such scales r²SCAN's binding energies of gases were off from measurements by -0.1 to +0.1 eV for Sn, -1.2 to -0.3 eV for Ti, -1.1 to -0.3 eV for Cr, +0.3 to +0.4 eV for Fe and +0.2 to +0.9 eV for Co (at most 0.3%), and no other element was tested. A distance between such a line and another element's has that error too, and shifts between like compounds should be surer. On the molecules by which we chose the PAW files, r²SCAN's shifts differed on average from those of all-electron PySCF, whose whole core relaxes, by 0.04 eV for Hf (2%; 3 molecules; 0.25 eV in the final-state part alone), 0.09 eV for Cl (3%; 7 molecules; 0.03 eV in the final-state part alone), 0.03 eV for O (2%; 8 molecules; 0.05 eV in the final-state part alone) and 0.18 eV for Si (7%; 6 molecules; 0.11 eV in the final-state part alone). In tests on a few insulators and semiconductors, a line moved by 0.03 eV on average and 0.16 at most with the holes twice as far apart, at the same coverage (21 holes, in PBEsol); by 0.03 eV on average and 0.10 at most with a thicker slab (9 holes, in PBEsol); by 0.01 eV on average and 0.08 at most with a finer k-mesh (15 holes, in PBEsol); by 0.03 eV on average and 0.13 at most with a cutoff of 600 eV and exact projectors (9 holes, in r²SCAN). Between our thin slabs of one compound, the distance of the substrate's own lines from each other varies by up to about 0.4 eV (0.7 in SrTiO₃). No shift of a surface species from a free molecule was checked against measurements, and such a one also has the error of the face's vacuum level. The lines are for this coverage, and include the field of the species in the other cells. In three PBEsol tests outside metals, a quarter of the coverage moved a line by 0.14 to 0.37 eV, or 14 to 27% of the species' change to the vacuum level. A line also depends on its structure: bonds 0.02 Å shorter moved one molecule's Hf 4f by 0.22 eV.", "substrate": {"about": "Its own lines are of a hole on one atom near the clean slab's middle, which is only 4 Å under its outermost atoms, moved by their initial-state shifts to the mean of that element's atoms there.", "binding_energy_eV": {"Si 2p3/2": {"r²SCAN": 108.64, "HSE06": 108.69, "PBEsol": 108.4}, "O 1s": {"r²SCAN": 537.97, "HSE06": 537.95, "PBEsol": 537.94}}, "electronic_permittivity_in_the_slab's_middle_in_r²SCAN": 2.2, "change_of_the_vacuum_level_from_the_clean_face's_in_r²SCAN_eV": 0.38}, "lines": [{"line": "Hf 4f7/2", "atom": "Hf1", "which_is": "Hf in HfCl4, bonded to 4 Cl, and to 2 O of the surface", "atoms_like_it_with_itself": 1, "bond_lengths_ang": {"Cl": [2.3, 2.37, 2.38, 2.41], "surface O": [2.29, 2.49]}, "height_over_the_clean_face's_outermost_heavy_atom_ang": 1.2, "binding_energy_eV": {"r²SCAN": 23.47, "HSE06": 23.49, "PBEsol": 23.01}, "shifts": [{"from": "free HfCl4's Hf bonded to 4 Cl", "eV": {"r²SCAN": -0.8, "HSE06": -0.78, "PBEsol": -0.88}, "initial-state_part_in_r²SCAN_eV": -0.03, "final-state_part_in_r²SCAN_eV": -0.77}], "in_r²SCAN": {"bader_charge_without_and_with_the_hole_e": [2.43, 2.45], "species'_gain_of_bader_electrons_with_the_hole": 0.17, "correction_for_the_hole's_images_already_included_eV": 2.2}}, {"line": "Cl 2p3/2", "atom": "Cl2", "which_is": "Cl in HfCl4, bonded to Hf", "atoms_like_it_with_itself": 2, "bond_lengths_ang": {"Hf": [2.41]}, "hydrogen_bonds": ["accepted from O, 2.54 Å from the H"], "height_over_the_clean_face's_outermost_heavy_atom_ang": 0.9, "binding_energy_eV": {"r²SCAN": 204.42, "HSE06": 204.42, "PBEsol": 204.41}, "shifts": [{"from": "free HfCl4's Cl bonded to Hf", "eV": {"r²SCAN": -1.71, "HSE06": -1.73, "PBEsol": -1.73}, "initial-state_part_in_r²SCAN_eV": -0.89, "final-state_part_in_r²SCAN_eV": -0.82}], "in_r²SCAN": {"bader_charge_without_and_with_the_hole_e": [-0.66, 0.06], "species'_gain_of_bader_electrons_with_the_hole": 0.1, "correction_for_the_hole's_images_already_included_eV": 2.15}}, {"line": "Cl 2p3/2", "atom": "Cl3", "which_is": "Cl in HfCl4, bonded to Hf", "atoms_like_it_with_itself": 2, "bond_lengths_ang": {"Hf": [2.37]}, "hydrogen_bonds": ["accepted from O, 2.44 Å from the H"], "height_over_the_clean_face's_outermost_heavy_atom_ang": 1.6, "binding_energy_eV": {"r²SCAN": 204.84, "HSE06": 204.84, "PBEsol": 204.84}, "shifts": [{"from": "free HfCl4's Cl bonded to Hf", "eV": {"r²SCAN": -1.29, "HSE06": -1.31, "PBEsol": -1.3}, "initial-state_part_in_r²SCAN_eV": -0.52, "final-state_part_in_r²SCAN_eV": -0.77}], "in_r²SCAN": {"bader_charge_without_and_with_the_hole_e": [-0.63, 0.08], "species'_gain_of_bader_electrons_with_the_hole": 0.11, "correction_for_the_hole's_images_already_included_eV": 2.2}}, {"line": "O 1s", "atom": "O4", "which_is": "surface O bonded to 2 Si, and to Hf of the species", "atoms_like_it_with_itself": 1, "bond_lengths_ang": {"Si": [1.64, 1.66], "species Hf": [2.49]}, "height_over_the_clean_face's_outermost_heavy_atom_ang": -1.3, "binding_energy_eV": {"r²SCAN": 538.97, "HSE06": 538.97, "PBEsol": 538.9}, "shifts": [{"from": "the substrate's own line", "eV": {"r²SCAN": 1.0, "HSE06": 1.01, "PBEsol": 0.96}, "initial-state_part_in_r²SCAN_eV": 1.27, "final-state_part_in_r²SCAN_eV": -0.27}], "in_r²SCAN": {"bader_charge_without_and_with_the_hole_e": [-1.61, -0.92], "correction_for_the_hole's_images_already_included_eV": 2.01}}, {"line": "O 1s", "atom": "O5", "which_is": "surface O bonded to H and Si, and to Hf of the species", "atoms_like_it_with_itself": 1, "bond_lengths_ang": {"H": [0.97], "Si": [1.66], "species Hf": [2.29]}, "height_over_the_clean_face's_outermost_heavy_atom_ang": 0.2, "binding_energy_eV": {"r²SCAN": 539.97, "HSE06": 539.98, "PBEsol": 539.85}, "shifts": [{"from": "the substrate's own line", "eV": {"r²SCAN": 2.0, "HSE06": 2.02, "PBEsol": 1.91}, "initial-state_part_in_r²SCAN_eV": 1.76, "final-state_part_in_r²SCAN_eV": 0.24}], "in_r²SCAN": {"bader_charge_without_and_with_the_hole_e": [-1.46, null], "correction_for_the_hole's_images_already_included_eV": 2.08}}], "agreement_of_the_functionals": {"shifts_whose_sign_they_agree_on": 5, "shifts_whose_sign_they_disagree_on": 0, "their_mean_span": "0.06 eV, or 4% of the shifts' mean size"}, "clean_face's_top_atoms'_binding_energies_in_r²SCAN_eV": ["O bonded to H and Si, 0.3 Å deep: 538.52", "O bonded to 2 Si, 1.3 Å deep: 538.13", "O bonded to 2 Si, 1.9 Å deep: 538.04", "O bonded to 2 Si, 2.9 Å deep: 537.98"], "structure": {"about": "In Å, with z along the outward normal. The atoms with lines are numbered, and the rest of the species and the slab's nearest atoms follow.", "cell_ang": [[12.857, 0.0, 0.0], [-2.052, 12.692, 0.0], [0.0, 0.0, 22.0]], "atoms": ["Hf1 0.00 0.00 0.00", "Cl2 -1.86 1.49 -0.36", "Cl3 1.40 1.87 0.43", "O4 -0.07 -0.06 -2.49", "O5 -1.34 -1.54 -1.06", "Cl -0.63 -0.82 2.06", "Cl 1.88 -1.41 -0.42", "H -2.09 -1.98 -0.66", "Si -1.35 -1.07 -2.65", "Si 0.96 0.70 -3.55", "H 0.44 3.74 -0.81", "H -4.39 1.38 -0.57", "O 0.35 0.48 -5.02", "O 1.08 2.23 -3.08", "O 2.40 0.00 -3.44", "O -2.70 -0.31 -3.00", "H 3.53 0.74 -0.82", "O -1.12 -2.27 -3.67", "O -3.79 3.06 -2.55", "O 3.98 1.15 -1.57", "O 0.31 4.31 -1.58", "O 3.65 -3.37 -2.51", "H 3.93 3.56 -1.04", "O 1.07 -3.47 -2.98", "O -5.16 1.30 -1.14", "O -1.30 3.16 -3.44"]}, "run_times": ["the ground state of a slab in VASP, in PBEsol and then r²SCAN and then HSE06, with its answer to a field (117 atoms): 1,596 s on 16 vCPUs (Intel Xeon).", "a core hole of a slab in VASP, in PBEsol and then r²SCAN and then HSE06, 5 runs (117 atoms): 745 to 1,316 s each on 16 vCPUs (AMD EPYC, Intel Xeon)."]}